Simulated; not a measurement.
{"formula": "CoPt2Zn", "space_group": "Cmmm", "property": "plasma frequency and Fermi velocity", "method": {"name": "r²SCAN", "program": "The DFT code and BoltzTraP2 26.3.1", "known_error": "In our tests on 28 metals, its plasma frequencies missed the measured ones by 13% in the median and were mostly too high, most of all in the magnets Fe and FeSn, at 1.7 and 2.6 times the measured."}, "notes": ["BoltzTraP2 interpolated the bands from 780 irreducible k-points. The sums over the Fermi surface are at 300 K, without spin–orbit coupling. The plasma frequency is Drude's, unscreened. All electrons are taken to have one mean free path λ, which isn't calculated. Correlations that make electrons heavier are left out.", "These are the figures of the magnetic order that is given, and can change much with that order.", "The remaining notes are on the crystal's structure and ground state.", "r²SCAN puts the magnetic metals Cr, Fe and Co too low in energy beside many of their compounds, so one that has been made can seem unstable, most of all where that element is among its competing phases.", "r²SCAN can give a metal moments that are too large, or that the real one lacks, and can choose the wrong order."], "structure": {"cell": {"a": 5.588, "b": 7.115, "c": 2.78}, "sites": [["Co", "2a", 0, 0, 0], ["Pt", "4f", 0.25, 0.25, 0.5], ["Zn", "2b", 0.5, 0, 0]], "relaxed_in": "r²SCAN", "starting_structure": "a calculated one from the Alexandria database"}, "values": {"plasma_frequency_eV": 5.05, "rms_fermi_velocity_1e5_m_per_s": 5.66, "resistivity_times_mean_free_path_1e-16_ohm_m2": 11.5, "lowest_plasma_frequency_eV": 3.81, "highest_plasma_frequency_eV": 6.15, "resistivity_times_mean_free_path_along_best_axis_1e-16_ohm_m2": 7.22, "resistivity_times_mean_free_path_along_worst_axis_1e-16_ohm_m2": 22.7}, "ground_state": {"method": "r²SCAN", "program": "dft", "energy_above_hull_meV_per_atom": 24, "magnetic_order": "antiferromagnetic"}, "notes_on_the_results": {"notes": ["The plasma frequency is 6.15 eV along c, 4.90 along b and 3.81 along a, with a root mean square of 5.05. On their own k-mesh, these sums have 0.42 states per eV and atom at the Fermi level.", "The resistivity times λ is 7.22 × 10⁻¹⁶ Ω m² along c, 12.7 along b and 22.7 along a, with a harmonic mean of 11.5."]}, "run_times": {"this_property": ["r²SCAN single point with band energies, 6 runs (8 atoms, 780 k-points, spin-polarised): from 16 s to 36 s (both of those: bands at 320 k-points) on 16 vCPUs, summing to 2.6 min.", "BoltzTraP2, band interpolation and Boltzmann transport, 3 runs (8 atoms, 16 bands): from 12 s (126 irreducible k-points) to 19 s (780 irreducible k-points) on 4 vCPUs (AMD EPYC), summing to 44 s.", "Together these used 45 vCPU-minutes."]}}